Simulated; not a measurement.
{"material": "amorphous Si₅₆Mg₄₄ oxynitride with 48% N", "nominal_atomic_percent": {"Mg": 19.49, "N": 26.74, "O": 28.97, "Si": 24.8}, "how_its_cells_were_made": "The learned potential PET-MAD-S 1.6 cooled 6 melts of about 98 atoms (starting temperature 3700 to 4000 K) at 82 to 88 K/ps, with its pressure corrected to DFT's, to 45% of their starting temperature, and then to 300 K in a few ps. VASP, in r²SCAN+rVV10 without spin, then relaxed each glass's atoms and volume at 0 K. Springs kept the hot anions from pairing. So fast a quench leaves more disorder than a real glass has, and the composition may really crystallise or unmix.", "cell": "Number 3 of 6. One cell's values scatter about the glass's.", "atoms_in_the_cell": {"Mg": 19, "N": 26, "O": 28, "Si": 24}, "structure": {"method": "A learned potential's quench, last relaxed in r²SCAN+rVV10 by our DFT code.", "cubic_cell_side_angstrom": 10.339, "positions_angstrom": {"Mg": [[8.8, 9.55, 8.1], [6.86, 0.13, 9.81], [7.83, 4.12, 4.27], [9.09, 2.56, 9.45], [1.54, 3.75, 9.04], [6.75, 9.43, 5.12], [2.43, 7.99, 3.87], [9.75, 4.63, 1.63], [0.58, 6.74, 7.65], [5.68, 6.79, 4.16], [0.35, 2.06, 3.76], [3.01, 2.19, 5.48], [4.77, 9.44, 2.19], [5.4, 1.76, 7.48], [4.0, 2.53, 2.24], [2.0, 4.66, 2.96], [4.49, 8.05, 9.73], [5.69, 5.1, 7.85], [6.02, 4.57, 0.93]], "N": [[3.1, 9.86, 9.43], [4.95, 7.1, 7.95], [0.66, 0.71, 0.3], [0.23, 2.72, 7.78], [2.41, 6.32, 7.05], [2.81, 2.42, 10.12], [8.34, 3.17, 6.13], [9.36, 0.46, 6.33], [3.17, 4.25, 5.02], [8.83, 6.41, 4.41], [4.69, 2.36, 4.26], [1.16, 10.34, 7.9], [8.23, 6.82, 0.14], [7.58, 6.34, 7.69], [0.81, 9.2, 4.56], [6.58, 0.98, 5.89], [9.51, 8.09, 6.74], [1.46, 6.18, 4.31], [8.77, 9.59, 10.3], [6.99, 7.58, 2.69], [5.46, 6.43, 0.67], [9.95, 5.37, 6.37], [8.23, 1.68, 0.82], [9.71, 8.18, 2.19], [0.66, 8.13, 9.98], [6.78, 7.59, 5.78]], "O": [[0.29, 3.29, 0.41], [1.19, 1.67, 5.48], [5.23, 1.16, 9.33], [5.96, 4.85, 4.43], [3.53, 1.21, 7.09], [6.71, 4.62, 9.47], [7.88, 4.14, 2.04], [10.17, 4.13, 3.7], [4.05, 0.7, 1.39], [7.85, 1.4, 8.25], [1.83, 2.53, 2.4], [3.92, 6.97, 5.24], [5.95, 8.92, 0.54], [3.73, 4.87, 2.01], [5.71, 10.23, 3.68], [7.34, 2.09, 3.51], [5.19, 3.64, 6.7], [4.1, 7.5, 2.76], [1.14, 5.64, 9.26], [0.94, 5.84, 1.5], [3.02, 6.98, 0.38], [6.87, 9.07, 8.18], [3.39, 8.99, 6.78], [1.97, 9.14, 2.26], [9.07, 4.49, 8.73], [8.53, 9.1, 4.38], [9.96, 0.45, 2.59], [5.8, 2.77, 1.47]], "Si": [[6.71, 7.48, 1.04], [9.49, 3.92, 7.12], [1.32, 9.79, 9.63], [0.52, 9.34, 2.9], [8.01, 1.57, 6.58], [0.46, 1.28, 6.9], [7.95, 5.63, 9.18], [3.84, 1.03, 10.16], [3.68, 7.38, 6.88], [4.05, 6.39, 1.56], [4.84, 3.87, 5.08], [9.41, 0.5, 0.97], [1.43, 6.61, 0.16], [8.44, 6.83, 6.16], [9.42, 8.12, 0.47], [7.33, 2.57, 1.91], [6.47, 7.69, 7.44], [8.5, 7.77, 3.34], [9.79, 9.27, 5.52], [2.87, 10.22, 7.7], [2.62, 5.75, 5.48], [1.46, 2.19, 0.79], [6.03, 1.35, 4.32], [10.29, 5.53, 4.67]]}}, "density": {"method": "The volume that VASP's r²SCAN+rVV10 gave after the learned potential's quench.", "known_error": "It was 4% from the measured density (root mean square) in 45 oxide glasses and dense films.", "g_per_cm3": 2.93}, "thermal_conductivity": {"method": "Calculated by the harmonic theory of Allen and Feldman, in r²SCAN+rVV10 without spin, by our plane-wave PAW DFT code. That relaxed the cell's atoms again at its volume, to 0.003 eV/Å, and found its force constants by perturbation theory, at 500 eV and Γ. They were interpolated to 4×4×4 wavevectors, with the long-ranged forces of the Born charges. A mode's diffusivity sums its couplings to the others by the heat flux, and we gave that sum's delta function a Gaussian's standard deviation of 1.5 meV, which is four spacings of the lower half of the modes. The modes have Bose–Einstein statistics, and the structure is frozen at every temperature. Anharmonicity, the long free paths of sound waves, any electrons' heat and a film's interfaces are left out.", "known_error": "It usually reads low, and it failed its check on films. For about 55 bulk oxide glasses at room temperature, it gave a median 0.8 of the measured value, and 0.65 to 1.1 for eight in ten. About a quarter of those were measured as diffusivities, which we multiplied by our own heat capacities. For 19 oxide and nitride films the median was 0.8 too, but that range was 0.5 to 1.6, and it predicted the changes between one laboratory's films no better than assuming none. In–Zn and In–Ga–Zn oxides read 0.45 to 0.75, and no oxide of Hf or Zr could be checked. Other temperatures are nearly unchecked, and the cold values can be much lower still, as Si₃N₄'s was at 100 K.", "at_300_k_w_per_m_k": 1.22, "along_x_y_and_z_at_300_k_w_per_m_k": [1.27, 1.23, 1.16], "by_temperature_w_per_m_k": {"100 K": 0.508, "150 K": 0.78, "200 K": 0.977, "250 K": 1.12, "300 K": 1.22, "400 K": 1.36, "500 K": 1.44, "600 K": 1.49}}, "dielectric_response": {"method": "Perturbation theory in r²SCAN+rVV10 by our DFT code, on a shifted 2×2×2 mesh, with the ions' part from the harmonic modes at Γ. One soft mode can dominate that part in a cell.", "known_error": "These weren't themselves checked against measurements. In 356 oxide cells both constants were a median 2% above those of a method in VASP, whose static constant erred by about 25% against measured oxides. That one was 1.6 to 1.8 times too high for five of nine films with much La or Zr, and only 0.4 to 0.6 of the four highest measured constants, those of Nb₂O₅, SrTa₂O₆, LaLuO₃ and a bismuth borate.", "electronic_dielectric_constant": 3.27, "static_dielectric_constant": 9.09, "mean_born_charges_e": {"Mg": 2.09, "N": -2.25, "O": -1.9, "Si": 2.99}}, "run_times": ["r²SCAN+rVV10 relaxation, perturbation theory with a field and Allen–Feldman sums in our DFT code (97 atoms): 476 s on 16 vCPUs (AMD EPYC)."]}